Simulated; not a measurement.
{"formula": "MnHfF6", "space_group": "R-3", "property": "band gap and magnetic moments under pressure", "method": {"name": "r²SCAN+U (U = 1.7 eV on Mn), from cells of slightly less and more volume with the shape and atoms relaxed, at 0 K", "program": "dft", "known_error": "In our tests of r²SCAN on nine mostly stiff crystals without moments, the gap's dE/d ln V was on average 1.0 eV from the measured one and its dE/dP 7 meV per GPa, though a soft crystal's error per GPa can be many times that, and those tests say nothing of a magnet's slopes."}, "notes": ["The slopes leave out spin–orbit coupling, which can change them.", "The remaining notes are on the crystal's structure and ground state.", "In our tests on five chlorides and bromides, the gap in r²SCAN with a U was up to 1.5 eV too narrow. We have tested no fluoride, whose gap may be several eV too narrow.", "r²SCAN+U can choose the wrong magnetic order, or give one to a crystal that really has none."], "caution": "Some of these results are doubtful; see the notes after them.", "values": {"gap_slope_with_pressure_meV_per_GPa": -11.6, "gap_slope_with_log_volume_eV": 0.06, "least_direct_gap_slope_with_log_volume_eV": -0.3, "log_moment_slope_with_log_volume": 0.0, "hydrostatic_bulk_modulus_GPa": 5.3}, "structure": {"cell": {"a": 5.602, "c": 14.299}, "sites": [["Mn", "3a", 0, 0, 0], ["Hf", "3b", 0, 0, 0.5], ["F", "18f", 0.0091, 0.4255, 0.2476]], "relaxed_in": "r²SCAN+U (U = 1.7 eV on Mn)", "starting_structure": "a guess, made by putting other elements into a structure that a learned potential had relaxed, and scaling its cell"}, "ground_state": {"method": "r²SCAN+U", "program": "dft", "energy_above_hull_meV_per_atom": 0, "band_gap_eV": 5.16, "band_gap_with_spin_orbit_eV": 5.16, "magnetic_order": "antiferromagnetic"}, "notes_on_the_results": {"notes": ["With 2% less and more volume (steps of 0.02 in ln V), and the shape and atoms relaxed, in the same magnetic order, the pressure changes by +0.10 and −0.11 GPa, which is a bulk modulus of 5.3 GPa. Each 1% of volume changes a by 0.54% and c by −0.08%.", "The r²SCAN+U gap changes by 0 meV when squeezed and by +2 meV when stretched, so dE/d ln V is 0.06 eV and dE/dP is −11.6 meV per GPa. The two sides differ, so that slope is rough.", "The least direct gap changes by +6 meV when squeezed and by −6 meV when stretched, so its dE/d ln V is −0.30 eV and its dE/dP is 58.0 meV per GPa.", "The integral of the spin density's size, which is 0.62 μB per atom, changes by 0.00% when squeezed and by 0.00% when stretched, so d ln m/d ln V is 0.00.", "Its elastic constants give a hydrostatic bulk modulus of 4.6 GPa instead, so the modulus and any slopes are rough.", "A slope of under 1 eV in the volume is within the method's error, so even its sign is unsure."]}, "run_times": {"this_property": ["r²SCAN+U relaxation in a fixed cell, 5 runs (16 atoms, 196 k-points, spin-polarised): from 15 s (1 step) to 35 s (4 steps) on 16 vCPUs (AMD EPYC), summing to 2.1 min.", "r²SCAN+U single point with band energies, 3 runs (16 atoms, 196 k-points, spin-polarised): from 13 s to 19 s (both of those: bands at 42 k-points) on 16 vCPUs (AMD EPYC), summing to 48 s.", "Together these used 47 vCPU-minutes."]}}